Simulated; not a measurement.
{"series": "Core levels after adsorption of SiMe3Cl on bare HfO₂", "what_changes": "its form and face", "about": "These values are gathered from the members' own records, and the series may have further members that aren't given here. A pair of members is compared in the methods that have both. The methods disagree on it if two put it in opposite orders, each by more than any stated margin, and it's otherwise too close to tell if one is within that margin. Signs are counted likewise. A percentage is null where the mean size is within the margin. Agreement between methods doesn't show that they're right.", "quantities": [{"quantity": "Si 2p3/2 binding energy from the clean face's vacuum level, in eV", "methods_and_checks": ["Plane-wave PAW DFT in VASP 6.6.1, as the difference of total energies with and without a core hole, corrected on a surface for the hole's periodic images. Each functional takes the same structure, which r²SCAN+rVV10 in our DFT code relaxed, mostly from a learned potential's proposal. Each element's binding energies are tied to one measured line, so the functionals' agreement on their size shows little, and it's their changes between members that test them. The runs have a frozen core, and on our test molecules r²SCAN's 2p shifts of Al, Si, P and S were on average 6 to 7% larger than all-electron PySCF's, by up to 0.6 eV, and some metals' were off by as large a share or more. A small shift whose initial- and final-state parts nearly cancel can be off by a larger one. A member with unlike atoms of an element gives the sort that its note names. Unless the quantity names an element, that atom can be of another element from one member to the next, as the one that binds comes first. Outside metals each face has its own zero, its vacuum level, so a change of binding energy between faces includes that of their potentials, and spectra wouldn't show it as it stands. Members can differ in their site and coverage, and their own records have the known errors."], "members": [{"member": "bare monoclinic HfO₂(-111)", "note": "2p3/2 of Si in SiMe3Cl, bonded to 3 C and Cl; its sort is unchecked against measurements", "r²SCAN": 106.85, "HSE06": 106.91, "PBEsol": 106.77}, {"member": "bare monoclinic HfO₂(001)", "note": "2p3/2 of Si in SiMe3Cl, bonded to 3 C and Cl; its sort is unchecked against measurements", "r²SCAN": 107.5, "HSE06": 107.58, "PBEsol": 107.42}], "agreement": {"margin": 0.1, "all methods": {"on_each_member's_sign": {"agree": 2, "disagree": 0}, "on_each_pair's_order": {"agree": 1, "disagree": 0}}, "HSE06 against r²SCAN": {"on_each_member's_sign": {"agree": 2, "disagree": 0}, "on_each_pair's_order": {"agree": 1, "disagree": 0}, "mean_difference": 0.07, "mean_absolute_difference_as_percent_of_the_mean_size": 0.1, "mean_absolute_difference_in_changes_between_members_as_percent_of_their_mean_size": 3.1}, "PBEsol against r²SCAN": {"on_each_member's_sign": {"agree": 2, "disagree": 0}, "on_each_pair's_order": {"agree": 1, "disagree": 0}, "mean_difference": -0.08, "mean_absolute_difference_as_percent_of_the_mean_size": 0.1, "mean_absolute_difference_in_changes_between_members_as_percent_of_their_mean_size": 0.0}}}, {"quantity": "shift from free SiMe3Cl's Si bonded to 3 C and Cl, in eV", "methods_and_checks": ["Plane-wave PAW DFT in VASP 6.6.1, as the difference of total energies with and without a core hole, corrected on a surface for the hole's periodic images. Each functional takes the same structure, which r²SCAN+rVV10 in our DFT code relaxed, mostly from a learned potential's proposal. Each element's binding energies are tied to one measured line, so the functionals' agreement on their size shows little, and it's their changes between members that test them. The runs have a frozen core, and on our test molecules r²SCAN's 2p shifts of Al, Si, P and S were on average 6 to 7% larger than all-electron PySCF's, by up to 0.6 eV, and some metals' were off by as large a share or more. A small shift whose initial- and final-state parts nearly cancel can be off by a larger one. A member with unlike atoms of an element gives the sort that its note names. Unless the quantity names an element, that atom can be of another element from one member to the next, as the one that binds comes first. Outside metals each face has its own zero, its vacuum level, so a change of binding energy between faces includes that of their potentials, and spectra wouldn't show it as it stands. Members can differ in their site and coverage, and their own records have the known errors."], "members": [{"member": "bare monoclinic HfO₂(-111)", "note": "2p3/2 of Si in SiMe3Cl, bonded to 3 C and Cl; counted from free SiMe3Cl's Si bonded to 3 C and Cl; its sort is unchecked against measurements", "r²SCAN": -0.06, "HSE06": -0.04, "PBEsol": -0.13}, {"member": "bare monoclinic HfO₂(001)", "note": "2p3/2 of Si in SiMe3Cl, bonded to 3 C and Cl; counted from free SiMe3Cl's Si bonded to 3 C and Cl; its sort is unchecked against measurements", "r²SCAN": 0.59, "HSE06": 0.63, "PBEsol": 0.52}], "agreement": {"margin": 0.1, "all methods": {"on_each_member's_sign": {"agree": 1, "disagree": 0, "too_close_to_tell": 1}, "on_each_pair's_order": {"agree": 1, "disagree": 0}}, "HSE06 against r²SCAN": {"on_each_member's_sign": {"agree": 1, "disagree": 0, "too_close_to_tell": 1}, "on_each_pair's_order": {"agree": 1, "disagree": 0}, "mean_difference": 0.03, "mean_absolute_difference_as_percent_of_the_mean_size": 9.2, "mean_absolute_difference_in_changes_between_members_as_percent_of_their_mean_size": 3.1}, "PBEsol against r²SCAN": {"on_each_member's_sign": {"agree": 1, "disagree": 0, "too_close_to_tell": 1}, "on_each_pair's_order": {"agree": 1, "disagree": 0}, "mean_difference": -0.07, "mean_absolute_difference_as_percent_of_the_mean_size": 21.5, "mean_absolute_difference_in_changes_between_members_as_percent_of_their_mean_size": 0.0}}}, {"quantity": "Cl 2p3/2 binding energy from the clean face's vacuum level, in eV", "methods_and_checks": ["Plane-wave PAW DFT in VASP 6.6.1, as the difference of total energies with and without a core hole, corrected on a surface for the hole's periodic images. Each functional takes the same structure, which r²SCAN+rVV10 in our DFT code relaxed, mostly from a learned potential's proposal. Each element's binding energies are tied to one measured line, so the functionals' agreement on their size shows little, and it's their changes between members that test them. The runs have a frozen core, and on our test molecules r²SCAN's 2p shifts of Al, Si, P and S were on average 6 to 7% larger than all-electron PySCF's, by up to 0.6 eV, and some metals' were off by as large a share or more. A small shift whose initial- and final-state parts nearly cancel can be off by a larger one. A member with unlike atoms of an element gives the sort that its note names. Unless the quantity names an element, that atom can be of another element from one member to the next, as the one that binds comes first. Outside metals each face has its own zero, its vacuum level, so a change of binding energy between faces includes that of their potentials, and spectra wouldn't show it as it stands. Members can differ in their site and coverage, and their own records have the known errors."], "members": [{"member": "bare monoclinic HfO₂(-111)", "note": "2p3/2 of Cl in SiMe3Cl, bonded to Si, and to Hf of the surface; its sort is unchecked against measurements", "r²SCAN": 205.44, "HSE06": 205.42, "PBEsol": 205.36}, {"member": "bare monoclinic HfO₂(001)", "note": "2p3/2 of Cl in SiMe3Cl, bonded to Si, and to Hf of the surface; its sort is unchecked against measurements", "r²SCAN": 206.33, "HSE06": 206.34, "PBEsol": 206.24}], "agreement": {"margin": 0.1, "all methods": {"on_each_member's_sign": {"agree": 2, "disagree": 0}, "on_each_pair's_order": {"agree": 1, "disagree": 0}}, "HSE06 against r²SCAN": {"on_each_member's_sign": {"agree": 2, "disagree": 0}, "on_each_pair's_order": {"agree": 1, "disagree": 0}, "mean_difference": -0.005, "mean_absolute_difference_as_percent_of_the_mean_size": 0.0, "mean_absolute_difference_in_changes_between_members_as_percent_of_their_mean_size": 3.4}, "PBEsol against r²SCAN": {"on_each_member's_sign": {"agree": 2, "disagree": 0}, "on_each_pair's_order": {"agree": 1, "disagree": 0}, "mean_difference": -0.085, "mean_absolute_difference_as_percent_of_the_mean_size": 0.0, "mean_absolute_difference_in_changes_between_members_as_percent_of_their_mean_size": 1.1}}}, {"quantity": "shift from free SiMe3Cl's Cl bonded to Si, in eV", "methods_and_checks": ["Plane-wave PAW DFT in VASP 6.6.1, as the difference of total energies with and without a core hole, corrected on a surface for the hole's periodic images. Each functional takes the same structure, which r²SCAN+rVV10 in our DFT code relaxed, mostly from a learned potential's proposal. Each element's binding energies are tied to one measured line, so the functionals' agreement on their size shows little, and it's their changes between members that test them. The runs have a frozen core, and on our test molecules r²SCAN's 2p shifts of Al, Si, P and S were on average 6 to 7% larger than all-electron PySCF's, by up to 0.6 eV, and some metals' were off by as large a share or more. A small shift whose initial- and final-state parts nearly cancel can be off by a larger one. A member with unlike atoms of an element gives the sort that its note names. Unless the quantity names an element, that atom can be of another element from one member to the next, as the one that binds comes first. Outside metals each face has its own zero, its vacuum level, so a change of binding energy between faces includes that of their potentials, and spectra wouldn't show it as it stands. Members can differ in their site and coverage, and their own records have the known errors."], "members": [{"member": "bare monoclinic HfO₂(-111)", "note": "2p3/2 of Cl in SiMe3Cl, bonded to Si, and to Hf of the surface; counted from free SiMe3Cl's Cl bonded to Si; its sort is unchecked against measurements", "r²SCAN": 0.12, "HSE06": 0.12, "PBEsol": 0.04}, {"member": "bare monoclinic HfO₂(001)", "note": "2p3/2 of Cl in SiMe3Cl, bonded to Si, and to Hf of the surface; counted from free SiMe3Cl's Cl bonded to Si; its sort is unchecked against measurements", "r²SCAN": 1.01, "HSE06": 1.04, "PBEsol": 0.91}], "agreement": {"margin": 0.1, "all methods": {"on_each_member's_sign": {"agree": 1, "disagree": 0, "too_close_to_tell": 1}, "on_each_pair's_order": {"agree": 1, "disagree": 0}}, "HSE06 against r²SCAN": {"on_each_member's_sign": {"agree": 2, "disagree": 0}, "on_each_pair's_order": {"agree": 1, "disagree": 0}, "mean_difference": 0.015, "mean_absolute_difference_as_percent_of_the_mean_size": 2.7, "mean_absolute_difference_in_changes_between_members_as_percent_of_their_mean_size": 3.4}, "PBEsol against r²SCAN": {"on_each_member's_sign": {"agree": 1, "disagree": 0, "too_close_to_tell": 1}, "on_each_pair's_order": {"agree": 1, "disagree": 0}, "mean_difference": -0.09, "mean_absolute_difference_as_percent_of_the_mean_size": 15.9, "mean_absolute_difference_in_changes_between_members_as_percent_of_their_mean_size": 2.2}}}, {"quantity": "C 1s binding energy from the clean face's vacuum level, in eV", "methods_and_checks": ["Plane-wave PAW DFT in VASP 6.6.1, as the difference of total energies with and without a core hole, corrected on a surface for the hole's periodic images. Each functional takes the same structure, which r²SCAN+rVV10 in our DFT code relaxed, mostly from a learned potential's proposal. Each element's binding energies are tied to one measured line, so the functionals' agreement on their size shows little, and it's their changes between members that test them. The runs have a frozen core, and on our test molecules r²SCAN's 2p shifts of Al, Si, P and S were on average 6 to 7% larger than all-electron PySCF's, by up to 0.6 eV, and some metals' were off by as large a share or more. A small shift whose initial- and final-state parts nearly cancel can be off by a larger one. A member with unlike atoms of an element gives the sort that its note names. Unless the quantity names an element, that atom can be of another element from one member to the next, as the one that binds comes first. Outside metals each face has its own zero, its vacuum level, so a change of binding energy between faces includes that of their potentials, and spectra wouldn't show it as it stands. Members can differ in their site and coverage, and their own records have the known errors."], "members": [{"member": "bare monoclinic HfO₂(-111)", "note": "1s of C in SiMe3Cl, bonded to 3 H and Si; its sort is unchecked against measurements", "r²SCAN": 290.23, "HSE06": 290.27, "PBEsol": 290.23}, {"member": "bare monoclinic HfO₂(001)", "note": "1s of C in SiMe3Cl, bonded to 3 H and Si; its sort is unchecked against measurements", "r²SCAN": 290.37, "HSE06": 290.41, "PBEsol": 290.38}], "agreement": {"margin": 0.1, "all methods": {"on_each_member's_sign": {"agree": 2, "disagree": 0}, "on_each_pair's_order": {"agree": 1, "disagree": 0}}, "HSE06 against r²SCAN": {"on_each_member's_sign": {"agree": 2, "disagree": 0}, "on_each_pair's_order": {"agree": 1, "disagree": 0}, "mean_difference": 0.04, "mean_absolute_difference_as_percent_of_the_mean_size": 0.0, "mean_absolute_difference_in_changes_between_members_as_percent_of_their_mean_size": 0.0}, "PBEsol against r²SCAN": {"on_each_member's_sign": {"agree": 2, "disagree": 0}, "on_each_pair's_order": {"agree": 1, "disagree": 0}, "mean_difference": 0.005, "mean_absolute_difference_as_percent_of_the_mean_size": 0.0, "mean_absolute_difference_in_changes_between_members_as_percent_of_their_mean_size": 7.1}}}, {"quantity": "shift from free SiMe3Cl's C bonded to 3 H and Si, in eV", "methods_and_checks": ["Plane-wave PAW DFT in VASP 6.6.1, as the difference of total energies with and without a core hole, corrected on a surface for the hole's periodic images. Each functional takes the same structure, which r²SCAN+rVV10 in our DFT code relaxed, mostly from a learned potential's proposal. Each element's binding energies are tied to one measured line, so the functionals' agreement on their size shows little, and it's their changes between members that test them. The runs have a frozen core, and on our test molecules r²SCAN's 2p shifts of Al, Si, P and S were on average 6 to 7% larger than all-electron PySCF's, by up to 0.6 eV, and some metals' were off by as large a share or more. A small shift whose initial- and final-state parts nearly cancel can be off by a larger one. A member with unlike atoms of an element gives the sort that its note names. Unless the quantity names an element, that atom can be of another element from one member to the next, as the one that binds comes first. Outside metals each face has its own zero, its vacuum level, so a change of binding energy between faces includes that of their potentials, and spectra wouldn't show it as it stands. Members can differ in their site and coverage, and their own records have the known errors."], "members": [{"member": "bare monoclinic HfO₂(-111)", "note": "1s of C in SiMe3Cl, bonded to 3 H and Si; counted from free SiMe3Cl's C bonded to 3 H and Si; its sort is unchecked against measurements", "r²SCAN": 0.08, "HSE06": 0.1, "PBEsol": 0.03}, {"member": "bare monoclinic HfO₂(001)", "note": "1s of C in SiMe3Cl, bonded to 3 H and Si; counted from free SiMe3Cl's C bonded to 3 H and Si; its sort is unchecked against measurements", "r²SCAN": 0.22, "HSE06": 0.25, "PBEsol": 0.19}], "agreement": {"margin": 0.1, "all methods": {"on_each_member's_sign": {"agree": 1, "disagree": 0, "too_close_to_tell": 1}, "on_each_pair's_order": {"agree": 1, "disagree": 0}}, "HSE06 against r²SCAN": {"on_each_member's_sign": {"agree": 1, "disagree": 0, "too_close_to_tell": 1}, "on_each_pair's_order": {"agree": 1, "disagree": 0}, "mean_difference": 0.025, "mean_absolute_difference_as_percent_of_the_mean_size": 16.7, "mean_absolute_difference_in_changes_between_members_as_percent_of_their_mean_size": 7.1}, "PBEsol against r²SCAN": {"on_each_member's_sign": {"agree": 1, "disagree": 0, "too_close_to_tell": 1}, "on_each_pair's_order": {"agree": 1, "disagree": 0}, "mean_difference": -0.04, "mean_absolute_difference_as_percent_of_the_mean_size": 26.7, "mean_absolute_difference_in_changes_between_members_as_percent_of_their_mean_size": 14.3}}}, {"quantity": "shift from the substrate's own line, of a surface atom that the species has changed, in eV", "methods_and_checks": ["Plane-wave PAW DFT in VASP 6.6.1, as the difference of total energies with and without a core hole, corrected on a surface for the hole's periodic images. Each functional takes the same structure, which r²SCAN+rVV10 in our DFT code relaxed, mostly from a learned potential's proposal. Each element's binding energies are tied to one measured line, so the functionals' agreement on their size shows little, and it's their changes between members that test them. The runs have a frozen core, and on our test molecules r²SCAN's 2p shifts of Al, Si, P and S were on average 6 to 7% larger than all-electron PySCF's, by up to 0.6 eV, and some metals' were off by as large a share or more. A small shift whose initial- and final-state parts nearly cancel can be off by a larger one. A member with unlike atoms of an element gives the sort that its note names. Unless the quantity names an element, that atom can be of another element from one member to the next, as the one that binds comes first. Outside metals each face has its own zero, its vacuum level, so a change of binding energy between faces includes that of their potentials, and spectra wouldn't show it as it stands. Members can differ in their site and coverage, and their own records have the known errors."], "members": [{"member": "bare monoclinic HfO₂(-111)", "note": "4f7/2 of surface Hf bonded to 6 O, and to Cl of the species; its sort is unchecked against measurements", "r²SCAN": 0.17, "HSE06": 0.2, "PBEsol": 0.16}, {"member": "bare monoclinic HfO₂(001)", "note": "4f7/2 of surface Hf bonded to 4 O, and to Cl of the species; its sort is unchecked against measurements", "r²SCAN": 0.26, "HSE06": 0.28, "PBEsol": 0.26}], "agreement": {"margin": 0.1, "all methods": {"on_each_member's_sign": {"agree": 2, "disagree": 0}, "on_each_pair's_order": {"agree": 0, "disagree": 0, "too_close_to_tell": 1}}, "HSE06 against r²SCAN": {"on_each_member's_sign": {"agree": 2, "disagree": 0}, "on_each_pair's_order": {"agree": 0, "disagree": 0, "too_close_to_tell": 1}, "mean_difference": 0.025, "mean_absolute_difference_as_percent_of_the_mean_size": 11.6, "mean_absolute_difference_in_changes_between_members_as_percent_of_their_mean_size": null}, "PBEsol against r²SCAN": {"on_each_member's_sign": {"agree": 2, "disagree": 0}, "on_each_pair's_order": {"agree": 0, "disagree": 0, "too_close_to_tell": 1}, "mean_difference": -0.005, "mean_absolute_difference_as_percent_of_the_mean_size": 2.3, "mean_absolute_difference_in_changes_between_members_as_percent_of_their_mean_size": null}}}]}